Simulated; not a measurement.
{"formula": "Y2Pt3InGa4", "space_group": "P-4m2", "property": "optical response and colour of a metal", "method": {"name": "r²SCAN", "program": "dft", "known_error": "In our tests on 21 metals, its reflectance near 633 nm missed the measured one by 4 percentage points in the median, but by 19 to 28 in copper, TiN and AuAl₂, and in an earlier test by 38 in VN."}, "notes": ["The spectrum is that of independent particles, without local fields or spin–orbit coupling. The free electrons' damping isn't calculated, but taken as 0.1 eV. The transitions between bands are smeared by 0.1 eV, and their lifetimes, which would smooth peaks and dips, are left out.", "A reflectance is a flat surface's at normal incidence, and the colour is that of its mirror reflection in daylight. They and ε are means over polarisations. The film is free-standing and has that mean ε, and the sunlight is AM1.5G. The sphere is far smaller than the wavelength, and a value for a range is a mean over photon energy.", "The lowest plasmon is taken as the first energy at which ε₁ rises through zero with an ε₂ under 2, or under 5 if that zero is sharp. The strongest peak of energy loss can lie far higher. Over 8 eV ε₁ often grazes zero, so the plasmon can be many eV wide, and another zero could have counted. Its energy hasn't been tested against measurement."], "values": {"unscreened_plasma_energy_of_free_electrons_eV": 4.97, "least_unscreened_plasma_energy_over_polarisations_eV": 3.0, "polarisation_of_plasmon_and_onset": "across c", "lowest_plasmon_eV": 14.53, "interband_onset_eV": null, "reflectance_percent": {"450 nm": 44, "550 nm": 49, "633 nm": 53, "650 nm": 54}, "permittivity_at_633_nm": {"ε1": -3.7, "ε2": 14}, "interband_ε2": {"0.5 eV": 72, "0.75 eV": 41, "1 eV": 27, "1.25 eV": 20, "1.5 eV": 17, "2 eV": 14, "3 eV": 10, "5 eV": 7.4}, "plasmonic_quality_−ε1/ε2_at_633_nm": 0.26, "colour_CIELAB": {"L*": 76, "a*": 2, "b*": 6, "C*": 7}, "sunlight_absorbed_by_an_opaque_piece_percent": 39, "daylight_through_a_10_nm_film_percent": 34, "width_of_hyperbolic_range_eV": 0.0, "absorption_of_a_small_sphere_in_water_um2_per_um3": {"400 to 700 nm": 21, "700 to 1350 nm": 6.1}, "mean_interband_ε2_from_800_to_2500_nm": 32}, "structure": {"cell": {"a": 4.191, "c": 10.867}, "sites": [["Y", "2g", 0, 0.5, 0.2627], ["Pt", "1a", 0, 0, 0], ["Pt", "2g", 0, 0.5, 0.6287], ["In", "1b", 0.5, 0.5, 0], ["Ga", "1c", 0.5, 0.5, 0.5], ["Ga", "1d", 0, 0, 0.5], ["Ga", "2g", 0, 0.5, 0.8506]], "relaxed_in": "r²SCAN", "starting_structure": "a calculated one from the Alexandria database"}, "ground_state": {"method": "r²SCAN", "program": "dft", "energy_above_hull_meV_per_atom": 54, "magnetic_order": "none"}, "notes_on_the_results": {"notes": ["The free electrons' plasma energy is 4.97 eV (5.7 across c and 3.0 along c). The plasmon is given for light polarised across c, where the crystal conducts best. That polarisation's ε₁ first rises through zero at 3.12 eV, but with an ε₂ of 9.0 that is too damped to count as a plasmon. The lowest zero that is sharp, or has little loss, is the plasmon at 14.53 eV.", "For light polarised across c, the ε₂ of the transitions between bands is already over 1 at 0.3 eV, the lowest energy that is looked at, so no onset is given. A clear window, in which it stays under 1 just above the plasmon, is looked for only where the plasmon lies under 5 eV.", "At 633 nm, depending on the polarisation, it reflects 50% across c and 59% along c, a contrast of 8 points by the unrounded values.", "The absorption of a small sphere of it in water has no strong, clear peak between 0.5 and 5 eV, but rises to 69 μm² per μm³ by 5 eV. The sphere's plasmon needs ε₁ near −3.5 and a small ε₂.", "From 6.28 eV to 6.85 eV, ε₁ is negative for one polarisation and positive for another, and that is the widest of several such stretches. But to count as hyperbolic it has to be larger in size than ε₂ in both, and no such range is 0.05 eV wide. Within that stretch it comes nearest at 6.72 eV, where ε is 0.33 + 6.2i across c and −1.5 + 5.1i along c."]}, "run_times": {"this_property": ["r²SCAN single point with independent-particle optics (10 atoms, 324 k-points, 162-point k-mesh for the optics, 155 bands, k·p interpolation between the k-points): 1.9 min on 4 vCPUs (Intel Xeon)."]}}